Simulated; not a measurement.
{"material": "amorphous Zr₅₀Ta₂₈Nb₂₂ oxide", "nominal_atomic_percent": {"Nb": 6.77, "O": 69.23, "Ta": 8.62, "Zr": 15.38}, "how_its_cells_were_made": "The learned potential PET-MAD-S 1.6 cooled 6 melts of about 104 atoms (starting temperature 3700 to 4500 K) at 82 to 99 K/ps, with its pressure corrected to DFT's, to 45% of their starting temperature, and then to 300 K in a few ps. VASP, in r²SCAN+rVV10 without spin, then relaxed each glass's atoms and volume at 0 K. Springs kept the hot anions from pairing. So fast a quench leaves more disorder than a real glass has, and the composition may really crystallise or unmix.", "cell": "Number 2 of 6. One cell's values scatter about the glass's.", "atoms_in_the_cell": {"Nb": 7, "O": 72, "Ta": 9, "Zr": 16}, "structure": {"method": "A learned potential's quench, last relaxed in r²SCAN+rVV10 by our DFT code.", "cubic_cell_side_angstrom": 10.884, "positions_angstrom": {"Nb": [[6.98, 2.87, 8.89], [10.09, 3.74, 2.54], [5.38, 2.9, 0.74], [5.29, 7.46, 8.54], [9.55, 7.7, 6.16], [6.16, 7.13, 2.71], [6.7, 3.54, 3.61]], "O": [[4.61, 6.27, 1.67], [0.16, 9.73, 3.83], [0.18, 7.81, 2.22], [9.22, 9.58, 6.32], [2.75, 8.59, 8.02], [5.67, 8.15, 1.0], [0.01, 1.31, 0.29], [3.6, 1.94, 5.98], [0.67, 2.09, 8.57], [8.3, 4.21, 8.86], [7.96, 7.87, 1.83], [5.4, 9.19, 9.42], [2.31, 0.54, 9.8], [3.23, 3.15, 8.58], [10.64, 5.31, 1.87], [7.95, 9.32, 8.78], [9.28, 7.56, 4.29], [5.93, 1.55, 10.09], [0.27, 3.93, 4.37], [3.77, 3.88, 0.19], [6.68, 1.7, 4.44], [0.78, 2.4, 2.41], [1.4, 8.62, 10.85], [3.37, 1.38, 3.38], [3.76, 9.73, 0.49], [9.39, 1.55, 2.66], [5.15, 8.06, 6.79], [10.52, 10.31, 9.17], [3.17, 4.43, 4.72], [1.55, 6.43, 9.24], [2.97, 9.76, 4.53], [4.04, 0.41, 7.95], [3.03, 8.41, 2.5], [7.15, 1.29, 7.55], [6.38, 8.38, 4.07], [7.55, 10.51, 0.41], [4.01, 1.41, 0.78], [4.54, 5.73, 7.92], [1.48, 2.85, 6.35], [10.46, 7.46, 7.99], [8.72, 1.71, 9.58], [2.8, 7.41, 5.78], [5.56, 10.6, 2.6], [10.35, 4.36, 7.58], [5.74, 3.35, 7.68], [2.17, 5.36, 7.1], [8.26, 6.69, 6.92], [1.34, 3.79, 10.43], [9.4, 3.3, 0.76], [8.58, 3.82, 3.68], [10.25, 5.34, 10.08], [6.9, 6.87, 9.34], [1.73, 0.16, 1.6], [6.96, 5.52, 2.95], [10.11, 10.12, 1.34], [6.98, 2.32, 1.75], [5.1, 3.79, 2.51], [5.83, 3.98, 5.19], [8.57, 10.14, 3.54], [9.28, 7.6, 10.51], [5.45, 10.65, 5.78], [6.3, 3.96, 10.43], [0.25, 6.43, 5.8], [0.7, 1.07, 4.45], [2.56, 3.71, 2.38], [4.68, 6.36, 4.05], [1.76, 0.02, 6.78], [2.34, 6.22, 0.94], [0.69, 8.73, 6.08], [4.01, 6.89, 9.96], [1.88, 6.25, 3.53], [9.99, 0.97, 6.69]], "Ta": [[1.5, 7.29, 7.47], [0.58, 4.53, 6.17], [3.65, 7.81, 0.73], [9.42, 8.63, 2.72], [3.31, 5.36, 2.8], [0.09, 0.52, 2.61], [0.81, 10.42, 10.55], [0.15, 10.66, 5.8], [2.34, 1.75, 7.77]], "Zr": [[4.46, 0.1, 9.91], [2.23, 2.61, 4.32], [6.68, 10.41, 4.14], [8.92, 6.29, 8.93], [7.43, 8.66, 10.65], [2.14, 2.43, 0.78], [10.3, 3.31, 9.62], [2.98, 4.97, 9.51], [4.1, 5.76, 5.9], [3.62, 10.53, 2.53], [8.57, 1.27, 0.8], [8.75, 0.05, 8.12], [1.65, 8.11, 4.08], [0.36, 6.72, 0.37], [3.72, 9.69, 6.41], [5.57, 1.9, 6.19]]}}, "density": {"method": "The volume that VASP's r²SCAN+rVV10 gave after the learned potential's quench.", "known_error": "It was 4% from the measured density (root mean square) in 45 oxide glasses and dense films.", "g_per_cm3": 6.3}, "thermal_conductivity": {"method": "Calculated by the harmonic theory of Allen and Feldman, in r²SCAN+rVV10 without spin, by our plane-wave PAW DFT code. That relaxed the cell's atoms again at its volume, to 0.003 eV/Å, and found its force constants by perturbation theory, at 500 eV and Γ. They were interpolated to 4×4×4 wavevectors, with the long-ranged forces of the Born charges. A mode's diffusivity sums its couplings to the others by the heat flux, and we gave that sum's delta function a Gaussian's standard deviation of 1.1 meV, which is four spacings of the lower half of the modes. The modes have Bose–Einstein statistics, and the structure is frozen at every temperature. Anharmonicity, the long free paths of sound waves, any electrons' heat and a film's interfaces are left out.", "known_error": "It usually reads low, and it failed its check on films. For about 55 bulk oxide glasses at room temperature, it gave a median 0.8 of the measured value, and 0.65 to 1.1 for eight in ten. About a quarter of those were measured as diffusivities, which we multiplied by our own heat capacities. For 19 oxide and nitride films the median was 0.8 too, but that range was 0.5 to 1.6, and it predicted the changes between one laboratory's films no better than assuming none. In–Zn and In–Ga–Zn oxides read 0.45 to 0.75, and no oxide of Hf or Zr could be checked. Other temperatures are nearly unchecked, and the cold values can be much lower still, as Si₃N₄'s was at 100 K.", "cautions": ["Some of these results are doubtful; see the notes after them."], "at_300_k_w_per_m_k": 0.927, "along_x_y_and_z_at_300_k_w_per_m_k": [0.865, 0.966, 0.951], "by_temperature_w_per_m_k": {"100 K": 0.442, "150 K": 0.624, "200 K": 0.758, "250 K": 0.856, "300 K": 0.927, "400 K": 1.02, "500 K": 1.07, "600 K": 1.1}, "notes_on_the_results": {"cautions": ["In this cell, some interpolated modes away from Γ are imaginary, and are left out."]}}, "dielectric_response": {"method": "Perturbation theory in r²SCAN+rVV10 by our DFT code, on a shifted 2×2×2 mesh, with the ions' part from the harmonic modes at Γ. One soft mode can dominate that part in a cell.", "known_error": "These weren't themselves checked against measurements. In 356 oxide cells both constants were a median 2% above those of a method in VASP, whose static constant erred by about 25% against measured oxides. That one was 1.6 to 1.8 times too high for five of nine films with much La or Zr, and only 0.4 to 0.6 of the four highest measured constants, those of Nb₂O₅, SrTa₂O₆, LaLuO₃ and a bismuth borate.", "electronic_dielectric_constant": 4.83, "static_dielectric_constant": 28.4, "mean_born_charges_e": {"Nb": 5.94, "O": -2.52, "Ta": 5.83, "Zr": 5.46}}, "run_times": ["r²SCAN+rVV10 relaxation, perturbation theory with a field and Allen–Feldman sums in our DFT code (104 atoms): 624 s on 16 vCPUs (AMD EPYC)."]}